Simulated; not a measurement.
{"material": "I4/mmm Pt₂Si(101) on P4/mmm MnPt(110)", "family": "joints between two conductors", "design": {"substrate": "MnPt", "film": "Pt2Si", "fit": 1}, "method": "One abrupt interface between two stoichiometric slabs in vacuum, at 0 K, with the film strained to the substrate. Indices are on the axes of each space group's standard setting. Each crystal was relaxed beforehand in r²SCAN+rVV10 in VASP. The learned potential PET-MAD ranked its faces and endings, and with D3 chose the arrangement, and but for magnetic metals and some other magnets set the film's thinning and inner displacements and each slab's far face, which DFT holds as they are. r²SCAN+rVV10 in our DFT code (PAW, 480 eV, dipole correction) relaxed up to 6 Å on each side of the interface, and the same atoms of each slab alone, for up to three pairs of endings. The values are those of the pair with the highest work of separation less the cost of its two cuts, which is the potential's less what the bare slabs gain in DFT.", "check_against_measurements": {"summary": "The works were compared with published values for 30 pairs. The 6 pairs of solid elements, whose values rest on estimated surface energies, were 0.27 J/m² off (root mean square), but the 24 of a metal on a carbide, nitride or boride, mostly measured as liquid drops and then raised by 28% (the median by which the solid metals' calculated surface energies exceed their liquids' measured surface tensions), were 1.3 J/m² too high on average, and their differences hardly beat predicting none (1.15 against 1.26 J/m²). The work functions of 41 faces, nearly all of elements, were 0.31 eV off, and 0.11 eV too low on average. Works between other compounds, and the distance, are unchecked. About a fifth of the library was added after this comparison: most of its magnets, ordered alloys and semimetals, every crystal of over 24 atoms, and those with Pr, Nd or a noble gas.", "properties": {"work of separation": {"bar": "missed, with an error in a change of 1.18 J/m², against a bar of 0.45 and 1.44 for predicting no change", "least_change_taken_as_resolved": "1.45 J/m²"}, "contact potential": {"bar": "missed, with an error in a change of 0.41 eV, against a bar of 0.30 and 0.82 for predicting no change", "least_change_taken_as_resolved": "0.45 eV"}}}, "warnings": ["r²SCAN often makes a magnetic metal's moments too large, as it may MnPt's.", "Nothing tests how far the two crystals would react in time, or whether this interface could be grown. Other faces, endings or oxygen contents can give very different values."], "substrate": {"formula": "MnPt", "space_group": "P4/mmm", "lattice_lengths_A": [2.826, 2.826, 3.649], "face": "(110)", "cells_in_the_ending": 1, "outer_planes_before_relaxing": "MnPt, MnPt at 2.0 Å", "on_the_relaxed_bare_face": "each element's outermost atom lies at a depth of 0.0 Å for Mn and 0.2 Å for Pt", "bare_work_function_eV": 4.58}, "film": {"formula": "Pt2Si", "space_group": "I4/mmm", "lattice_lengths_A": [3.938, 3.938, 5.954], "face": "(101)", "cells_in_the_ending": 1, "outer_planes_before_relaxing": "Pt, Si at 0.8 Å, Pt at 1.6 Å", "on_the_relaxed_bare_face": "each element's outermost atom lies at a depth of 0.0 Å for Pt and 0.4 Å for Si", "note": "The lattice lengths are the unstrained crystal's, and the bare levels the strained film's.", "bare_work_function_eV": 5.18}, "fit": "2 cells of Pt₂Si(101) on 2 of MnPt(110), with [010] along [1-10], in 29.2 Å² and 48 atoms; the film is strained by +2.2% and +1.5% in the plane and −1.8% along its normal", "values": {"work_of_separation_J_per_m2": 3.01, "shortest_distance_across_A": 2.49, "contact_potential_eV": 0.61}, "standard_errors": {}, "definitions": {"work_of_separation_J_per_m2": "The energy to part the interface into two relaxed slabs, with the film still strained.", "shortest_distance_across_A": "The shortest distance between an atom of the substrate and one of the film.", "contact_potential_eV": "The film's work function less the substrate's, on the bare faces that join."}, "search": ["the learned potential PET-MAD, with D3's dispersion, relaxed 32 placings, and has a work of separation of 3.69 J/m² for this one", "MnPt ends, before relaxing and in one cell of its face, in MnPt, MnPt at 2.0 Å", "Pt₂Si ends, before relaxing and in one cell of its face, in Pt, Si at 0.8 Å, Pt at 1.6 Å", "MnPt's (110) is (100) on the fcc-like axes that are often used for it", "the potential has no spin, and was given V in place of Mn", "in the search, magnetic MnPt kept its bulk's structure throughout"], "other_endings": [], "bonding": "shortest distance across 2.49 Å (Pt–Mn, the film's atom first); contacts within 1.17 times their covalent radii and 0.7 Å of both atoms' shortest: Pt–Mn 6.9 per nm² at 2.49 Å, Si–Pt 6.9 per nm² at 2.57 Å, Pt–Pt 13.7 per nm² at 2.80–3.10 Å", "magnetism": ["bulk MnPt is antiferromagnetic, with 4.0 µB on Mn, which came lowest from 6 collinear starts in VASP's r²SCAN before it was relaxed, by 72 meV for each magnetic atom; longer and non-collinear orders weren't tried, and the real crystal's may differ", "in our DFT code's spheres, which differ from VASP's, its magnetic atoms nearest the interface have 4.0 µB on Mn, against 4.2 µB on Mn at the bare face; inside the slab they have 4.0 µB on Mn", "MnPt's cells are counted as magnetic ones, and its slab's moments needn't cancel", "with spins started as in the bulk, the joined cell has 0.1 µB, and its parts 0.0"], "moments_of_the_structures_atoms_bohr_magnetons": [-0.03, -4.23, 4.04, -0.02, -0.0, -4.02, 4.01, 0.0, 0.03, -3.96, 3.98, 0.07, -0.03, -4.23, 4.04, -0.02, -0.0, -4.02, 4.01, 0.0, 0.03, -3.96, 3.98, 0.07, -0.0, -0.0, -0.01, -0.0, -0.0, -0.01, -0.0, -0.0, 0.0, 0.02, -0.01, 0.08, -0.0, -0.0, -0.01, -0.0, -0.0, -0.01, -0.0, -0.0, 0.0, 0.02, -0.01, 0.08], "structure": {"cell_A": [[0.0, 3.996, 0.0], [-7.298, 0.0, 0.0], [0.0, 0.0, 35.84]], "symbols": "Pt Mn Mn Pt Pt Mn Mn Pt Pt Mn Mn Pt Pt Mn Mn Pt Pt Mn Mn Pt Pt Mn Mn Pt Pt Si Pt Pt Si Pt Pt Si Pt Pt Si Pt Pt Si Pt Pt Si Pt Pt Si Pt Pt Si Pt", "substrate_atoms": 24, "positions_from_the_learned_potential_A": [[-1.82, 0.0, 6.56], [-3.65, 2.0, 6.56], [-3.65, 0.0, 8.55], [-1.82, 2.0, 8.55], [-1.82, 0.0, 10.55], [-3.65, 2.0, 10.55], [-3.65, 0.0, 12.55], [-1.82, 2.0, 12.55], [-1.82, 0.0, 14.55], [-3.65, 2.0, 14.55], [-3.65, 0.0, 16.55], [-1.82, 2.0, 16.55], [-5.47, 0.0, 6.56], [0.0, 2.0, 6.56], [0.0, 0.0, 8.55], [-5.47, 2.0, 8.55], [-5.47, 0.0, 10.55], [0.0, 2.0, 10.55], [0.0, 0.0, 12.55], [-5.47, 2.0, 12.55], [-5.47, 0.0, 14.55], [0.0, 2.0, 14.55], [0.0, 0.0, 16.55], [-5.47, 2.0, 16.55], [-0.71, 1.0, 29.28], [-1.95, 3.0, 28.89], [-6.77, 3.0, 27.94], [-1.89, 3.0, 26.38], [-6.79, 3.0, 25.57], [-0.74, 1.0, 24.79], [-6.93, 3.0, 23.16], [-0.88, 0.99, 22.4], [-2.12, 2.98, 21.56], [-0.87, 0.98, 20.05], [-2.0, 3.01, 18.94], [-6.92, 2.99, 18.7], [-4.36, 3.0, 29.28], [-5.6, 1.0, 28.89], [-3.12, 1.0, 27.94], [-5.54, 1.0, 26.38], [-3.14, 1.0, 25.57], [-4.39, 3.0, 24.79], [-3.29, 1.0, 23.16], [-4.53, 3.01, 22.4], [-5.76, 1.02, 21.56], [-4.52, 3.02, 20.05], [-5.65, 0.98, 18.94], [-3.27, 1.0, 18.7]], "relaxed_positions_A": [[-1.82, 0.0, 6.56], [-3.65, 2.0, 6.56], [-3.65, 0.0, 8.55], [-1.82, 2.0, 8.55], [-1.82, 0.0, 10.55], [-3.65, 2.0, 10.55], [-3.64, -0.0, 12.55], [-1.81, 2.0, 12.55], [-1.79, 0.01, 14.53], [-3.62, 1.99, 14.6], [-3.65, -0.08, 16.48], [-1.79, 2.08, 16.61], [-5.47, 0.0, 6.56], [0.0, 2.0, 6.56], [0.0, 0.0, 8.55], [-5.47, 2.0, 8.55], [-5.47, 0.0, 10.55], [0.0, 2.0, 10.55], [0.01, 0.0, 12.55], [-5.46, 2.0, 12.55], [-5.44, -0.01, 14.53], [0.03, 2.01, 14.6], [0.0, 0.08, 16.48], [-5.44, 1.92, 16.61], [-0.79, 1.0, 29.29], [-2.03, 3.0, 28.9], [-6.84, 3.0, 27.95], [-1.97, 3.0, 26.39], [-6.87, 3.0, 25.57], [-0.82, 1.0, 24.8], [-7.01, 3.0, 23.16], [-0.95, 0.99, 22.4], [-2.17, 2.98, 21.57], [-0.92, 0.97, 20.06], [-2.07, 3.02, 18.98], [-6.97, 2.97, 18.7], [-4.44, 3.0, 29.29], [-5.68, 1.0, 28.9], [-3.2, 1.0, 27.95], [-5.62, 1.0, 26.39], [-3.22, 1.0, 25.57], [-4.47, 3.0, 24.8], [-3.36, 1.0, 23.16], [-4.6, 3.01, 22.4], [-5.82, 1.02, 21.56], [-4.57, 3.02, 20.06], [-5.72, 0.97, 18.98], [-3.33, 1.02, 18.7]], "largest_force_eV_per_A": 0.073}, "run_times": ["structure search with the learned potential PET-MAD and D3 (48 atoms): 87 s on 16 vCPUs (AMD EPYC).", "r²SCAN+rVV10 relaxation of a slab in our DFT code, 3 runs (24 to 48 atoms): 21 to 169 s each on 16 vCPUs (AMD EPYC, Intel Xeon).", "r²SCAN+rVV10 single point of a slab in our DFT code, 3 runs (24 to 48 atoms): 36 to 240 s each on 16 vCPUs (AMD EPYC, Intel Xeon)."]}